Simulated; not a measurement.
{"formula": "Rb2OsF8", "space_group": "Imm2", "property": "refractive index and optical absorption", "method": {"name": "r²SCAN by independent particles, moved to HSE06's gap, without excitons, local fields, phonons or spin–orbit coupling", "program": "dft", "known_error": "In our tests on 54 crystals with direct gaps over 1.2 eV, it missed the refractive index measured below the gap by 3% on average, while Abbe numbers were about a quarter too high, and absorption near the edge was often only half the measured."}, "notes": ["If p, d or f levels of Os form a band edge, spin–orbit coupling mixes them, which can brighten a weak or forbidden transition, though not one that parity forbids, and can shrink the spread between polarisations.", "If this gap lies between the filled and the empty d levels of Os, excitations within that shell can absorb light far below it.", "The onsets share the error of HSE06's gap. In our tests on 13 compounds of Ru, Rh or Os without moments, to which it gave under 2.3 eV, HSE06's gap was always wider than the measured one, by 0.35 eV on average.", "Coordinates of k are in the reciprocal axes of the conventional cell.", "The remaining notes are on the crystal's structure and ground state.", "The gap of a halide in r²SCAN is typically 25 to 35% too narrow, by our tests.", "With spin–orbit coupling a gap in r²SCAN is usually too narrow, so it needn't be nearer the real one than the gap without."], "caution": "Some of these results are doubtful; see the notes after them.", "structure": {"cell": {"a": 6.006, "b": 11.999, "c": 5.142}, "sites": [["Rb", "4d", 0, 0.3247, 0], ["Os", "2a", 0, 0, 0.1041], ["F", "4c", 0.2727, 0, 0.2979], ["F", "4d", 0, 0.1372, 0.3111], ["F", "8e", 0.1942, 0.0988, 0.9093]], "relaxed_in": "r²SCAN", "starting_structure": "a guess, made by putting other elements into another crystal's structure, and relaxing or resizing it with learned potentials"}, "values": {"refractive_index_at_long_wavelengths": 1.56, "electronic_permittivity": 2.44, "refractive_index_at_589_nm": 1.58, "refractive_index_at_589_nm_by_polarisation": {"along a": 1.59, "along b": 1.59, "along c": 1.55}, "birefringence_at_long_wavelengths": 0.041, "birefringence_at_589_nm": 0.043, "abbe_number": 48, "onset_of_direct_absorption_at_1_per_μm_eV": 6.05, "onset_above_band_gap_eV": 2.81, "onset_of_direct_absorption_at_10_per_μm_eV": 6.16, "direct_absorption_at_589_nm_per_μm": 0, "efficiency_of_an_ideal_solar_cell_0.5_μm_thick_by_direct_absorption_percent": 0.2}, "ground_state": {"method": "r²SCAN", "program": "dft", "energy_above_hull_meV_per_atom": 2, "magnetic_order": "none"}, "notes_on_the_results": {"notes": ["Every transition is moved up by 1.62 eV, which makes the least direct gap 3.31 eV, as in HSE06. The band gap in HSE06 is 3.24 eV, and without phonons nothing is absorbed between the two.", "The transition across r²SCAN's least direct gap, at the zone-boundary point k = (0, 0.5, 0.5), is forbidden or nearly so: its Kane energy 2|p|²/m is under 0.01 eV. No transition at that point up to 3.0 eV higher has a mean Kane energy of 1 eV.", "Direct absorption that is under 1 per μm, but can still matter in a thick piece, begins at the least direct gap of 3.31 eV.", "Some polarisation reaches 1 per μm at 5.72 eV, but from 5.77 to 6.04 eV none does, and only at 6.44 eV do they all. By axis, it is first reached at 5.72 eV along a, 6.44 eV along b and 6.04 eV along c. In between, the strongest absorption falls back to 0.17 per μm, at 5.84 eV.", "Up to 10 eV, the mean ε₂, smoothed by 0.1 eV, has peaks of 0.35 at 6.2 eV, 5.7 at 7.7 eV and 5.4 at 8.7 eV.", "Spin–orbit coupling, which is left out, narrows the least direct gap by 0.37 eV, and may move the onsets by as much. A solar cell's efficiency could be far from this one.", "A weaker band lies below the main absorption, and the onset at 1 per μm may be either's."]}, "run_times": {"this_property": ["HSE06 single point with band energies (11 atoms, 48 k-points, bands at 3 k-points): 15 s on 16 vCPUs (AMD EPYC).", "r²SCAN single point with independent-particle optics (11 atoms, 96 k-points, 48-point k-mesh for the optics, 88 bands, k·p interpolation between the k-points): 60 s on 4 vCPUs (Intel Xeon).", "r²SCAN single point with independent-particle optics (11 atoms, 96 k-points, 1 k-point for the optics, 23 empty bands): 19 s on 4 vCPUs (Intel Xeon).", "Together these used 9.3 vCPU-minutes."]}}